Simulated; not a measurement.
{"what": "The least recoil energy that knocks Br off a surface, as in sputtering and in the ion step of plasma atomic layer etching", "surface": "bare monoclinic HfO₂(-111), then modified (O replaced by 2 Br: 1 in the cell, or 0.8 per nm²)", "kick": "It's given to the Br atom, along the outward normal.", "series": "Other records change the material, its ending, the modifier, its coverage, the kicked atoms or the angle.", "method": "Born–Oppenheimer molecular dynamics in plane-wave PAW DFT, with r²SCAN in VASP, a cutoff of 400 eV and no dipole correction. It has Γ alone, Gaussian smearing of 0.08 eV, whose free energy it follows, and the PAW files Br, Hf_pv and O.", "search": "The kicked atoms are given one common velocity, and the rest start still, at 0 K. Velocity Verlet moves them on VASP's forces, with no thermostat and a time step that keeps each move under about 0.1 Å. As bonds stretch, the electrons are solved again from spin-polarised starts, and a lower state is taken. A trial near the threshold then goes back to about where that state became the lower. The energy that it still gains is added to the outward motion of the kicked atoms and their ligands. A trial ends once the leading atom has turned back, or has come clear, with whatever it carries, by 2.5 Å more than the covalent radii's sum and at least 4 Å, or by 0.8 Å less once it's over the whole slab and pulled by under 0.2 eV/Å. One that does neither in 1.6 ps or 700 steps, or that nears the slab's next image, counts as not leaving. One that is clear counts as leaving if it has energy to spare. That is its kinetic energy along the normal, less the binding that remains and the numerical drift of the total energy, of which a hot molecule, or one with atoms that weren't kicked, is charged only its rise's share. The binding comes from the slab and the fragment calculated apart, each neutral and as it stands. Kicks are tried until one that takes it off and one that doesn't lie within 6%. That assumes that a stronger kick never does less, which can fail where the atom runs into others or can take them with it. Where that seemed likely, a weaker kick was tried too.", "limits": "This is one site and one direction, and counts only the first flight. What leaves is taken to be neutral, and the electrons stay in their lowest state that was found. Their total spin is free to change, which a real flight may be too quick for, and would then cost more. There are no vibrations, which would spread the threshold, and no spin–orbit coupling, which would lower it for a heavy open-shell atom. It isn't the ion energy at which sputtering begins, since an ion passes on only part of its energy, and that has to be turned outwards.", "check_against_measurements": "Three thresholds in r²SCAN were checked against electron-beam damage. A threshold's largest part is the energy to free an atom, which was checked by 24 elements' cohesive energies, without zero-point or spin–orbit terms. In r²SCAN those are a mean of 0.36 eV (6%) off, and the differences between elements 0.51 eV (25%), of which 94% have the right sign. The three thresholds meet the marks that were set beforehand, and those differences miss theirs, of 20%. Neither check has a surface of this sort, so it's unchecked.", "slab": "Hf₃₆Br₂O₇₁, over 131 Å². The slab was cut from the bulk crystal, with 3 trilayers, of which the lowest is held. Its back is bare and relaxed. The modified layer is the lowest, in r²SCAN+rVV10 in our DFT code, of those that learned potentials proposed after 6,007 trial structures. A plasma leaves a layer that is less ordered, and often thicker. Its lattice is r²SCAN+rVV10's, from our DFT code. Its free atoms were relaxed in r²SCAN in VASP, to a largest force of 0.03 eV/Å.", "threshold_in_r²SCAN": {"eV": 5.86, "between_eV": [5.574, 5.881], "found": "where the spare energy vanishes, by interpolation", "the_Br_leaves_just_above_it_as": "Br", "ratio_to_the_frozen_removal_energy": 1.14}, "doubts": ["Some of these results are doubtful; see the notes after them."], "the_kicked_atoms": {"about": "In r²SCAN, before the kick. Bonds are judged by distance, up to 1.25 times the covalent radii's sum, but none is counted between a compound's cations, and only one for an H on a non-metal. Bader's charges scatter by about 0.1 e between like atoms.", "kicked_mass_Da": 79.9, "depth_of_the_Br_under_the_highest_atom_Å": 0.2, "bonds_to_the_rest_Å": {"Br–Hf": [2.71, 2.85]}, "Bader_charges_e": {"the_kicked_Br": -0.66, "mean_of_the_atoms_that_hold_it": {"Hf": 2.58}}, "the_slab's_gap_on_these_k_points_eV": 4.2}, "frozen_removal_energy": {"about": "The energy to take the kicked atoms far away with every atom frozen, theirs and the slab's, as single points on the r²SCAN structure. The slab and the free atoms are each neutral, and each the lowest that a few starting spins led to. The other methods start from r²SCAN's electronic states, and only rVV10 has long-range dispersion. Nothing relaxes, so it's more than a desorption energy.", "eV": {"r²SCAN": 5.16, "r²SCAN+rVV10": 5.32, "PBEsol": 5.21, "RPBE": 4.52, "HSE06": 5.0}, "the_methods": "agree that it costs energy", "spread_eV": 0.8, "spread_%_of_r²SCAN's": 15.5, "moments_in_r²SCAN_μB": {"free Br": 1, "the slab that is left": 1.0}}, "trials_in_r²SCAN": [{"kick_eV": 5.574, "outcome": "Br comes clear, but would fall back", "after_fs": 139, "steps_calculated": 49, "highest_rise_Å": 3.54, "kinetic_energy_along_the_normal_eV": 1.29, "binding_that_remains_eV": 1.51, "spare_eV": -0.29, "drift_of_the_total_energy_%_of_the_kick": 1.2}, {"kick_eV": 5.881, "outcome": "Br leaves", "after_fs": 132, "steps_calculated": 47, "highest_rise_Å": 3.57, "kinetic_energy_along_the_normal_eV": 1.59, "binding_that_remains_eV": 1.51, "spare_eV": 0.02, "drift_of_the_total_energy_%_of_the_kick": 1.1}, {"kick_eV": 6.204, "outcome": "Br leaves", "after_fs": 122, "steps_calculated": 44, "highest_rise_Å": 3.5, "kinetic_energy_along_the_normal_eV": 1.95, "binding_that_remains_eV": 1.53, "spare_eV": 0.36, "drift_of_the_total_energy_%_of_the_kick": 1.0}, {"kick_eV": 7.517, "outcome": "Br leaves", "after_fs": 103, "steps_calculated": 40, "highest_rise_Å": 3.5, "kinetic_energy_along_the_normal_eV": 3.29, "binding_that_remains_eV": 1.48, "spare_eV": 1.75, "gained_by_changes_of_spin_state_eV": 0.01, "drift_of_the_total_energy_%_of_the_kick": 0.9}], "the_slowest_flight_that_left": {"about": "In r²SCAN, after the kick of 5.881 eV. The rise, the kinetic energy and the pull are along the normal, for the centre of mass of the kicked atoms with any ligands that hung on them, less any that have broken away. Their moment is that within the PAW spheres, which hold only part of it.", "columns": ["fs", "rise_Å", "kinetic_energy_eV", "the_cell's_potential_energy_eV", "pull_back_eV_per_Å", "moment_μB"], "rows": [[14.98, 0.55, 5.24, 0.63, 1.8, 0.0], [30.81, 1.09, 4.24, 1.6, 1.82, 0.0], [45.37, 1.53, 3.49, 2.32, 1.54, 0.0], [63.37, 2.03, 2.81, 2.96, 1.22, 0.0], [84.37, 2.54, 2.27, 3.5, 0.9, 0.0], [105.37, 3.01, 1.9, 3.88, 0.68, 0.0], [129.37, 3.51, 1.62, 4.17, 0.48, 0.0]], "hardest_pull_eV_per_Å": 1.91, "at_a_rise_of_Å": 0.82, "as_Br_comes_clear": {"angle_from_the_normal_deg": 11, "kinetic_energy_of_its_sideways_motion_eV": 0.06, "kinetic_energy_of_the_slab_eV": 0.1, "largest_move_of_an_atom_of_the_slab_Å": 0.23}}, "least_energy_of_a_particle_that_could_give_the_kick": {"about": "By the kinematics of one elastic head-on collision, from the r²SCAN threshold. They hold only for one direct hit from behind the atom, as by an electron that has crossed a thin foil, and aren't thresholds for a plasma's ions.", "an_ion_eV": {"He": 32.3, "Ne": 9.1, "Ar": 6.6, "Kr": 5.87, "Xe": 6.23}, "an_electron_keV": 181.0}, "tests_of_the_method": {"The frozen removal energy in r²SCAN on a shifted 2×2 mesh": {"eV": 5.17, "difference_eV": 0.02, "difference_%": 0.3}}, "structure": {"about": "In Å, with atoms counted from 0.", "cell": [[11.87, 0.0, 0.0], [-4.945, 11.033, 0.0], [0.0, 0.0, 23.8]], "symbols": ["O", "O", "O", "O", "O", "O", "O", "O", "O", "Hf", "Hf", "Hf", "O", "O", "O", "Hf", "Hf", "Hf", "Hf", "Hf", "Hf", "O", "O", "O", "Hf", "Hf", "Hf", "O", "O", "O", "O", "O", "O", "O", "O", "O", "O", "O", "O", "O", "O", "O", "O", "O", "O", "Hf", "Hf", "Hf", "O", "O", "O", "Hf", "Hf", "Hf", "Hf", "Hf", "Hf", "O", "O", "O", "Hf", "Hf", "Hf", "O", "O", "O", "O", "O", "O", "O", "O", "O", "O", "O", "O", "O", "O", "O", "O", "O", "O", "Hf", "Hf", "Hf", "O", "O", "O", "Hf", "Hf", "Hf", "Hf", "Hf", "Hf", "O", "O", "O", "Hf", "Hf", "Hf", "O", "O", "O", "O", "O", "O", "O", "O", "Br", "Br"], "positions": [[-3.286, 10.529, 2.0], [2.319, 6.852, 2.0], [7.924, 3.174, 2.0], [4.985, 4.093, 2.448], [10.59, 0.416, 2.448], [-0.62, 7.771, 2.448], [4.385, 0.5, 2.553], [5.045, 7.855, 2.553], [-1.22, 4.177, 2.553], [-1.768, 9.662, 2.904], [3.837, 5.984, 2.904], [9.442, 2.306, 2.904], [2.559, 4.306, 2.949], [8.164, 0.628, 2.949], [-3.046, 7.983, 2.949], [3.79, 2.556, 3.16], [4.451, 9.911, 3.16], [-1.815, 6.234, 3.16], [0.645, 3.773, 3.445], [6.25, 0.095, 3.445], [6.91, 7.45, 3.445], [1.771, 1.988, 3.136], [2.431, 9.343, 3.136], [8.036, 5.665, 3.136], [0.579, 0.316, 3.425], [1.239, 7.671, 3.425], [6.844, 3.994, 3.425], [5.826, 2.098, 3.943], [6.486, 9.454, 3.943], [0.221, 5.776, 3.943], [0.09, 9.564, 4.154], [5.695, 5.886, 4.154], [-0.571, 2.208, 4.154], [-2.697, 10.416, 4.492], [2.908, 6.738, 4.492], [8.513, 3.06, 4.492], [3.738, 2.876, 5.124], [4.397, 10.253, 5.117], [-1.869, 6.586, 5.126], [1.032, 3.861, 5.486], [6.631, 0.174, 5.497], [7.299, 7.532, 5.493], [0.218, 0.263, 5.726], [0.89, 7.635, 5.729], [6.496, 3.945, 5.727], [5.488, 2.025, 6.024], [6.161, 9.375, 6.032], [-0.129, 5.713, 6.017], [4.227, 0.425, 6.257], [4.881, 7.778, 6.174], [-1.39, 4.113, 6.173], [0.356, 9.613, 6.312], [5.982, 5.918, 6.263], [-0.279, 2.245, 6.267], [-2.692, 10.881, 6.497], [2.947, 7.195, 6.452], [8.548, 3.553, 6.491], [-1.559, 9.035, 6.57], [4.036, 5.349, 6.551], [9.657, 1.674, 6.589], [2.762, 3.753, 6.724], [8.388, 0.097, 6.708], [-2.848, 7.455, 6.757], [1.77, 1.835, 7.016], [2.422, 9.184, 7.037], [8.039, 5.524, 7.03], [1.621, 5.61, 7.252], [7.229, 1.924, 7.255], [-3.976, 9.284, 7.264], [4.533, 2.919, 7.61], [5.115, 10.186, 7.599], [-1.09, 6.571, 7.619], [0.447, 10.047, 8.402], [6.01, 6.384, 8.267], [-0.226, 2.812, 8.245], [-2.36, 10.932, 8.621], [3.241, 7.265, 8.563], [8.817, 3.57, 8.597], [2.432, 3.702, 8.796], [8.03, -0.01, 8.804], [-3.204, 7.375, 8.839], [1.376, 1.798, 9.334], [2.202, 9.044, 9.166], [7.7, 5.467, 9.327], [0.144, 0.164, 9.264], [0.948, 7.494, 9.618], [6.506, 3.779, 9.644], [2.019, 5.681, 9.3], [7.598, 1.994, 9.304], [-3.582, 9.383, 9.432], [4.491, 3.254, 9.565], [5.14, 10.602, 9.55], [-1.1, 6.905, 9.573], [5.684, 1.431, 9.776], [6.365, 8.868, 9.832], [0.135, 5.162, 9.838], [-0.7, 10.896, 9.855], [5.121, 7.159, 9.856], [-1.192, 3.499, 9.83], [-1.532, 8.874, 9.968], [3.888, 5.31, 10.173], [9.475, 1.604, 10.16], [3.292, 1.762, 10.214], [3.944, 9.015, 10.252], [-2.313, 5.361, 10.275], [6.621, 6.293, 10.747], [0.285, 2.584, 10.738], [-3.077, 10.546, 11.831], [1.129, 9.988, 11.629]], "held_atoms": [0, 1, 2, 3, 4, 5, 6, 7, 8, 9, 10, 11, 12, 13, 14, 15, 16, 17, 18, 19, 20, 21, 22, 23, 24, 25, 26, 27, 28, 29, 30, 31, 32, 33, 34, 35], "kicked_atoms": [108], "direction_of_the_kick": [0, 0, 1], "moves_of_over_0.2_Å_by_the_end_of_the_trial_at_5.881_eV": {"O 93": [0.03, -0.1, 0.2], "Br 108": [-0.29, 0.15, 3.57]}}, "notes_on_the_results": {"doubts": ["At 5.881 eV, Br came clear with no moment, though it has an odd number of electrons when neutral. So it's probably an ion there, and the binding that remains, 1.51 eV (26% of the kick), includes the cost of making it neutral. As an ion, it may leave after a weaker kick."]}, "run_times": ["r²SCAN relaxation in VASP (109 atoms): 851 s on 32 vCPUs (Intel Xeon).", "single point in VASP (r²SCAN), 8 runs (108 to 109 atoms): 175 to 1,001 s each on 32 vCPUs (AMD EPYC, Intel Xeon).", "single points of a free atom or molecule in VASP, in several spin states (r²SCAN) (1 atoms): 54 s on 16 vCPUs (AMD EPYC).", "a leg of a r²SCAN trajectory in VASP, 6 runs (109 atoms): 319 to 4,732 s each on 32 vCPUs (AMD EPYC, Intel Xeon).", "single points in VASP (r²SCAN, r²SCAN+rVV10, PBEsol, RPBE), 2 runs (108 to 109 atoms): 202 to 400 s each on 32 vCPUs (AMD EPYC).", "single points of a free atom or molecule in VASP, in several spin states (r²SCAN, r²SCAN+rVV10, PBEsol, RPBE) (1 atoms): 83 s on 16 vCPUs (AMD EPYC).", "r²SCAN single point in VASP, with Bader's charges by critic2 (109 atoms): 133 s on 32 vCPUs (AMD EPYC).", "single points in VASP (r²SCAN, HSE06), 2 runs (108 to 109 atoms): 1,256 to 1,578 s each on 32 vCPUs (AMD EPYC).", "single points of a free atom or molecule in VASP, in several spin states (r²SCAN, HSE06) (1 atoms): 62 s on 16 vCPUs (Intel Xeon)."]}